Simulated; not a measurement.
{"formula": "ZrBeSi", "space_group": "P6_3/mmc", "property": "Seebeck coefficient against doping and temperature", "of": {"carriers": "electrons"}, "method": {"name": "Boltzmann equation at a constant relaxation time, on r²SCAN's bands with spin–orbit coupling", "program": "The DFT code and BoltzTraP2 26.3.1", "known_error": "In our tests on six undoped semimetals at 300 K, it had the wrong sign in four, and missed the measured coefficients by 9 to 177 μV/K. In later tests with the DFT code on ScAs and WSi₂, whose bands overlap by over 1 eV, it had the right signs, and missed their small coefficients by up to 7 μV/K. Our only test on a doped crystal whose bands overlap by over 0.1 eV in r²SCAN was Cu₃SbSe₄, which is really a semiconductor, and there it missed measured coefficients by up to 340 μV/K."}, "notes": ["Each mass is that of one parabolic band with as many electrons and the same conductivity or Seebeck coefficient. Those are of the electrons alone, and count the undoped crystal's own among them.", "The values without an axis are for grains of all orientations side by side.", "While one sign of carrier conducts, the coefficient depends on how the relaxation time changes with energy, and not on its length. The second set of values has scattering in proportion to the density of states, which in doped crystals missed measurements by more, nearly always falling short, and sometimes had the wrong sign. Among undoped semimetals it had the measured sign in CoSi, NbP, NbAs, TaAs and ScAs, but on r²SCAN's bands not in Fe₂VAl.", "Doping only moves the Fermi level in the static crystal's bands, which is crude at 10²¹ per cm³. Phonon drag and polarons are left out, and whether the crystal can be so doped or so heated isn't calculated."], "caution": "Some of these results are doubtful; see the notes after them.", "structure": {"cell": {"a": 3.729, "c": 7.238}, "sites": [["Zr", "2a", 0, 0, 0], ["Be", "2c", "1/3", "2/3", 0.25], ["Si", "2d", "1/3", "2/3", 0.75]], "relaxed_in": "r²SCAN", "starting_structure": "a calculated one from the Materials Project"}, "values": {"net_doping_per_cm3": [1e+18, 1e+19, 1e+20, 1e+21], "seebeck_coefficient_microvolt_per_K": {"300 K": [-15, -16, -18, -25], "600 K": [-15, -15, -20, -43], "900 K": [-15, -16, -20, -48]}, "seebeck_coefficient_with_scattering_by_density_of_states_microvolt_per_K": {"300 K": [-17, -17, -20, -22], "600 K": [-28, -28, -30, -33], "900 K": [-29, -29, -30, -36]}, "seebeck_coefficient_by_axis_microvolt_per_K": {"a": {"300 K": [-19, -20, -22, -24], "600 K": [-14, -14, -19, -42], "900 K": [-10, -11, -16, -46]}, "c": {"300 K": [-9, -9, -10, -28], "600 K": [-17, -17, -21, -44], "900 K": [-24, -25, -28, -53]}}, "conductivity_over_relaxation_time_1e18_per_ohm_m_s": {"300 K": [120, 120, 120, 170], "600 K": [130, 130, 140, 180], "900 K": [160, 160, 160, 190]}, "conductivity_over_relaxation_time_by_axis_1e18_per_ohm_m_s": {"a": {"300 K": [110, 110, 110, 170], "600 K": [130, 130, 130, 170], "900 K": [150, 150, 150, 180]}, "c": {"300 K": [130, 130, 130, 180], "600 K": [140, 140, 150, 190], "900 K": [160, 160, 160, 200]}}, "undoped_seebeck_coefficient_microvolt_per_K": {"300 K": -15, "600 K": -15, "900 K": -15}, "undoped_seebeck_coefficient_with_scattering_by_density_of_states_microvolt_per_K": {"300 K": -17, "600 K": -28, "900 K": -29}, "undoped_seebeck_coefficient_by_axis_microvolt_per_K": {"a": {"300 K": -19, "600 K": -14, "900 K": -10}, "c": {"300 K": -9, "600 K": -17, "900 K": -24}}, "undoped_conductivity_over_relaxation_time_1e18_per_ohm_m_s": {"300 K": 120, "600 K": 130, "900 K": 160}, "undoped_conductivity_over_relaxation_time_by_axis_1e18_per_ohm_m_s": {"a": {"300 K": 110, "600 K": 130, "900 K": 150}, "c": {"300 K": 130, "600 K": 140, "900 K": 160}}, "undoped_carriers_of_each_sign_per_cm3": {"300 K": 3.7e+20, "600 K": 4.8e+20, "900 K": 6.3e+20}, "fermi_level_above_the_conduction_band_bottom_eV": {"300 K": [0.39, 0.39, 0.4, 0.51], "600 K": [0.39, 0.39, 0.4, 0.5], "900 K": [0.4, 0.4, 0.41, 0.5]}, "conductivity_mass_in_electron_masses": {"300 K": [0.18, 0.18, 0.18, 0.2], "600 K": [0.19, 0.19, 0.19, 0.21], "900 K": [0.21, 0.21, 0.21, 0.22]}, "seebeck_mass_in_electron_masses": {"300 K": [1.6, 1.6, 1.6, 1.3], "600 K": [1.4, 1.4, 1.4, 1.4], "900 K": [1.3, 1.3, 1.3, 1.3]}, "highest_power_factor_over_relaxation_time_1e10_W_per_m_K2_s": {"300 K": 11, "600 K": 32, "900 K": 44}, "doping_at_that_power_factor_per_cm3": {"300 K": 1e+21, "600 K": 1e+21, "900 K": 1e+21}, "seebeck_coefficient_at_that_power_factor_microvolt_per_K": {"300 K": -25, "600 K": -43, "900 K": -48}, "overlap_of_these_bands_eV": 0.66}, "ground_state": {"method": "r²SCAN", "program": "dft", "energy_above_hull_meV_per_atom": 0, "magnetic_order": "none"}, "notes_on_the_results": {"notes": ["The undoped crystal's own electrons and holes change the coefficient by 10 μV/K or more up to 10²¹ per cm³ at 300 K, up to 10²¹ at 600 K and up to 10²¹ at 900 K, and the second set's often at heavier doping and lower temperature too. Those values hang on the overlap, and on giving electrons and holes the same relaxation time. HSE06 gives these bands no gap.", "The bands have an overlap of 0.66 eV, against an overlap of 0.70 eV without spin–orbit coupling. A narrow gap or an overlap can change much with the method, and these results with it.", "Within 0.3 eV of their bottom, the conduction bands have minima at a point near k = (0, 0, 0.12) (2 valleys). Here k is in the reciprocal axes of the conventional cell. Valleys with a barrier of under 15 meV between them count as one.", "BoltzTraP2 interpolated the bands from 648 k-points that symmetry leaves distinct, and misses further points in and around the overlap by about 5 meV.", "If the real crystal has a gap, even HSE06 may leave it too narrow or closed, since the structure was relaxed without one, which can move the bonds that set it.", "The undoped values hang on the overlap, and the coefficient above all on the assumption that electrons and holes have the same relaxation time.", "The highest power factor is sought among the dopings of 10¹⁷ to 10²¹ per cm³ that give the coefficient the carriers' own sign, and leave the Fermi level within 0.5 eV of the overlap. At 300, 600 and 900 K it is still rising at one of those limits. At 300, 600 and 900 K its coefficient is under 100 μV/K in size, so the carriers' own conduction of heat would leave a poor thermoelectric."]}, "run_times": {"this_property": ["r²SCAN+SOC single point with band energies, 4 runs (6 atoms, 726 k-points): from 6 s (bands at 42 k-points) to 11 s (bands at 248 k-points) on 16 vCPUs (AMD EPYC), summing to 38 s.", "BoltzTraP2, band interpolation and Boltzmann transport (6 atoms, 8 bands, 648 irreducible k-points): 45 s on 4 vCPUs (AMD EPYC).", "BoltzTraP2, band interpolation and search for valleys (6 atoms, 8 bands, 648 irreducible k-points): 43 s on 4 vCPUs (AMD EPYC).", "Together these used 16 vCPU-minutes."]}}